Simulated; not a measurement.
{"material": "amorphous Ta₀.₉Zr₀.₁O₂.₄₅ on 4H-SiC", "family": "amorphous insulators on GaN and silicon carbide", "design": {"channel": "4H-SiC", "host": "Ta", "guest": "Zr", "share": 0.1, "nitrogen": 0}, "what": "one periodic stack of amorphous Ta₀.₉Zr₀.₁O₂.₄₅ and 4H-SiC(0001), with two interfaces", "formula": "Ta24Zr3C120H24O78Si120", "method": "Quenched from the melt with the learned potential PET-MAD, and partly relaxed in r²SCAN with the channel's inner planes held. The barriers use this stack's line-up, HSE06 edges for the channel, and dielectric-dependent PBE0 edges for the vibrating glass. The channel is two mirrored halves, whose backs are capped with hydrogen and face each other across a gap.", "check_against_measurements": {"summary": "Barriers for holes were compared with 18 photoemission values from three groups, mostly of simple oxides on GaN. A change of insulator within one group's values was 0.63 eV off, against 1.03 eV for predicting no change, but among the metal oxides alone it was hardly better than predicting no change. Barriers for electrons failed the same check (1.6 eV off, no better than no change), and oxynitrides, the interface's own dipole and the other properties are unchecked.", "properties": {"barrier for holes": {"bar": "missed, with an error in a change of 0.63 eV, where 0.5 was allowed and predicting no change gives 1.03", "least_change_taken_as_resolved": "0.65 eV"}}, "failed": {"barrier for electrons": "an error in a change of 1.63 eV, against a bar of 0.50 and 1.60 for predicting no change"}}, "caveats": ["The hybrid's gaps of these glasses can miss those of real films by about 2 eV either way. Silica's is 9.9 eV against a measured 8.9 (Afanas'ev and Stesmans, 2000), and MgO's barriers on GaN are 2.3 eV for holes and 0.1 for electrons, against a measured 1.2 and 2.8 (Supardan and colleagues, 2019)."], "caution": "Some of these results are doubtful; see the notes after them.", "quench_ps": 13.8, "barriers_ev": {"electrons": 0.592, "holes": 1.893}, "r2scan_gap_at_one_k_point_ev": 2.842, "largest_force_left_ev_angstrom": 0.082, "structure_from_learned_potential": {"lattice_angstrom": [[9.228, 5.328, 0.0], [-9.228, 5.328, 0.0], [0.0, 0.0, 44.969]], "sites_fractional": [["Si", 0.9989, 0.5117, 0.6099], ["Si", 0.165, 0.8393, 0.6086], ["Si", 0.9939, 0.0014, 0.6088], ["Si", 0.1617, 0.3366, 0.6084], ["Si", 0.3314, 0.6741, 0.6099], ["Si", 0.334, 0.1777, 0.6119], ["Si", 0.4971, 0.5033, 0.6094], ["Si", 0.6602, 0.8342, 0.6084], ["Si", 0.4988, 0.002, 0.6085], ["Si", 0.6673, 0.333, 0.6117], ["Si", 0.8263, 0.6681, 0.609], ["Si", 0.8301, 0.168, 0.6086], ["C", 0.1664, 0.6727, 0.5948], ["C", 0.3328, 0.0085, 0.5966], ["C", 0.1647, 0.1693, 0.5959], ["C", 0.3302, 0.5035, 0.5963], ["C", 0.497, 0.8354, 0.5943], ["C", 0.5013, 0.3377, 0.5967], ["C", 0.6614, 0.6687, 0.5947], ["C", 0.8283, 0.0004, 0.5948], ["C", 0.6651, 0.1688, 0.5951], ["C", 0.8288, 0.502, 0.5959], ["C", 0.9955, 0.835, 0.5956], ["C", 0.9966, 0.3393, 0.5957], ["Si", 0.1668, 0.6675, 0.5534], ["Si", 0.3334, 0.0022, 0.554], ["Si", 0.1669, 0.1669, 0.5537], ["Si", 0.3328, 0.5008, 0.5538], ["Si", 0.4995, 0.8335, 0.553], ["Si", 0.5005, 0.3338, 0.5542], ["Si", 0.6656, 0.6667, 0.5532], ["Si", 0.8321, 0.9998, 0.5531], ["Si", 0.6665, 0.1673, 0.5535], ["Si", 0.8322, 0.4999, 0.5539], ["Si", 0.999, 0.8333, 0.5535], ["Si", 0.9994, 0.3347, 0.5536], ["C", 0.1667, 0.5, 0.5395], ["C", 0.3333, 0.8333, 0.5395], ["C", 0.1667, 1.0, 0.5395], ["C", 0.3333, 0.3333, 0.5395], ["C", 0.5, 0.6667, 0.5395], ["C", 0.5, 0.1667, 0.5395], ["C", 0.6667, 0.5, 0.5395], ["C", 0.8333, 0.8333, 0.5395], ["C", 0.6667, 1.0, 0.5395], ["C", 0.8333, 0.3333, 0.5395], ["C", 0.0, 0.6667, 0.5395], ["C", 0.0, 0.1667, 0.5395], ["Si", 0.1667, 0.5, 0.4974], ["Si", 0.3333, 0.8333, 0.4974], ["Si", 0.1667, 1.0, 0.4974], ["Si", 0.3333, 0.3333, 0.4974], ["Si", 0.5, 0.6667, 0.4974], ["Si", 0.5, 0.1667, 0.4974], ["Si", 0.6667, 0.5, 0.4974], ["Si", 0.8333, 0.8333, 0.4974], ["Si", 0.6667, 1.0, 0.4974], ["Si", 0.8333, 0.3333, 0.4974], ["Si", 0.0, 0.6667, 0.4974], ["Si", 0.0, 0.1667, 0.4974], ["C", 0.1667, 0.6667, 0.4834], ["C", 0.3333, 0.0, 0.4834], ["C", 0.1667, 0.1667, 0.4834], ["C", 0.3333, 0.5, 0.4834], ["C", 0.5, 0.8333, 0.4834], ["C", 0.5, 0.3333, 0.4834], ["C", 0.6667, 0.6667, 0.4834], ["C", 0.8333, 0.0, 0.4834], ["C", 0.6667, 0.1667, 0.4834], ["C", 0.8333, 0.5, 0.4834], ["C", 0.0, 0.8333, 0.4834], ["C", 0.0, 0.3333, 0.4834], ["Si", 0.1667, 0.6667, 0.4414], ["Si", 0.3333, 0.0, 0.4414], ["Si", 0.1667, 0.1667, 0.4414], ["Si", 0.3333, 0.5, 0.4414], ["Si", 0.5, 0.8333, 0.4414], ["Si", 0.5, 0.3333, 0.4414], ["Si", 0.6667, 0.6667, 0.4414], ["Si", 0.8333, 0.0, 0.4414], ["Si", 0.6667, 0.1667, 0.4414], ["Si", 0.8333, 0.5, 0.4414], ["Si", 0.0, 0.8333, 0.4414], ["Si", 0.0, 0.3333, 0.4414], ["C", 1.0, 0.5, 0.4276], ["C", 0.1667, 0.8333, 0.4276], ["C", 0.0, 0.0, 0.4276], ["C", 0.1667, 0.3333, 0.4276], ["C", 0.3333, 0.6667, 0.4276], ["C", 0.3333, 0.1667, 0.4276], ["C", 0.5, 0.5, 0.4276], ["C", 0.6667, 0.8333, 0.4276], ["C", 0.5, 1.0, 0.4276], ["C", 0.6667, 0.3333, 0.4276], ["C", 0.8333, 0.6667, 0.4276], ["C", 0.8333, 0.1667, 0.4276], ["Si", 1.0, 0.5, 0.3854], ["Si", 0.1667, 0.8333, 0.3854], ["Si", 0.0, 0.0, 0.3854], ["Si", 0.1667, 0.3333, 0.3854], ["Si", 0.3333, 0.6667, 0.3854], ["Si", 0.3333, 0.1667, 0.3854], ["Si", 0.5, 0.5, 0.3854], ["Si", 0.6667, 0.8333, 0.3854], ["Si", 0.5, 1.0, 0.3854], ["Si", 0.6667, 0.3333, 0.3854], ["Si", 0.8333, 0.6667, 0.3854], ["Si", 0.8333, 0.1667, 0.3854], ["C", 0.1667, 0.6667, 0.3714], ["C", 0.3333, 0.0, 0.3714], ["C", 0.1667, 0.1667, 0.3714], ["C", 0.3333, 0.5, 0.3714], ["C", 0.5, 0.8333, 0.3714], ["C", 0.5, 0.3333, 0.3714], ["C", 0.6667, 0.6667, 0.3714], ["C", 0.8333, 0.0, 0.3714], ["C", 0.6667, 0.1667, 0.3714], ["C", 0.8333, 0.5, 0.3714], ["C", 0.0, 0.8333, 0.3714], ["C", 0.0, 0.3333, 0.3714], ["H", 0.1667, 0.6667, 0.3476], ["H", 0.3333, 0.0, 0.3476], ["H", 0.1667, 0.1667, 0.3476], ["H", 0.3333, 0.5, 0.3476], ["H", 0.5, 0.8333, 0.3476], ["H", 0.5, 0.3333, 0.3476], ["H", 0.6667, 0.6667, 0.3476], ["H", 0.8333, 0.0, 0.3476], ["H", 0.6667, 0.1667, 0.3476], ["H", 0.8333, 0.5, 0.3476], ["H", 0.0, 0.8333, 0.3476], ["H", 0.0, 0.3333, 0.3476], ["Si", 0.0023, 0.4979, 0.0012], ["Si", 0.1684, 0.8311, 0.0007], ["Si", 0.0016, 0.998, 0.9969], ["Si", 0.1695, 0.3343, 0.9997], ["Si", 0.3345, 0.6642, 0.9999], ["Si", 0.3367, 0.1657, 0.9994], ["Si", 0.5009, 0.4984, 0.0007], ["Si", 0.6686, 0.8405, 0.9982], ["Si", 0.5033, 0.0057, 0.9996], ["Si", 0.6702, 0.338, 0.0023], ["Si", 0.8399, 0.667, 0.998], ["Si", 0.8358, 0.1697, 0.0012], ["C", 0.1689, 0.6652, 0.0144], ["C", 0.3345, 0.9993, 0.0137], ["C", 0.1677, 0.1651, 0.012], ["C", 0.3356, 0.4996, 0.0147], ["C", 0.5004, 0.8355, 0.0129], ["C", 0.5006, 0.3334, 0.0148], ["C", 0.6705, 0.6695, 0.0112], ["C", 0.8374, 0.0013, 0.0132], ["C", 0.6685, 0.1694, 0.015], ["C", 0.8372, 0.5025, 0.0145], ["C", 0.0017, 0.8342, 0.0132], ["C", 0.0037, 0.3337, 0.0144], ["Si", 0.1673, 0.6664, 0.0562], ["Si", 0.3336, 0.9999, 0.0558], ["Si", 0.1664, 0.1659, 0.0551], ["Si", 0.3336, 0.4998, 0.0562], ["Si", 0.5, 0.8338, 0.0554], ["Si", 0.4995, 0.3331, 0.0564], ["Si", 0.6678, 0.6677, 0.0549], ["Si", 0.8344, 0.9998, 0.0554], ["Si", 0.6667, 0.1669, 0.0564], ["Si", 0.8342, 0.5009, 0.0562], ["Si", 0.9999, 0.8337, 0.0554], ["Si", 0.0009, 0.3335, 0.0562], ["C", 0.1667, 0.5, 0.0699], ["C", 0.3333, 0.8333, 0.0699], ["C", 0.1667, 1.0, 0.0699], ["C", 0.3333, 0.3333, 0.0699], ["C", 0.5, 0.6667, 0.0699], ["C", 0.5, 0.1667, 0.0699], ["C", 0.6667, 0.5, 0.0699], ["C", 0.8333, 0.8333, 0.0699], ["C", 0.6667, 1.0, 0.0699], ["C", 0.8333, 0.3333, 0.0699], ["C", 0.0, 0.6667, 0.0699], ["C", 0.0, 0.1667, 0.0699], ["Si", 0.1667, 0.5, 0.112], ["Si", 0.3333, 0.8333, 0.112], ["Si", 0.1667, 1.0, 0.112], ["Si", 0.3333, 0.3333, 0.112], ["Si", 0.5, 0.6667, 0.112], ["Si", 0.5, 0.1667, 0.112], ["Si", 0.6667, 0.5, 0.112], ["Si", 0.8333, 0.8333, 0.112], ["Si", 0.6667, 1.0, 0.112], ["Si", 0.8333, 0.3333, 0.112], ["Si", 0.0, 0.6667, 0.112], ["Si", 0.0, 0.1667, 0.112], ["C", 0.1667, 0.6667, 0.126], ["C", 0.3333, 0.0, 0.126], ["C", 0.1667, 0.1667, 0.126], ["C", 0.3333, 0.5, 0.126], ["C", 0.5, 0.8333, 0.126], ["C", 0.5, 0.3333, 0.126], ["C", 0.6667, 0.6667, 0.126], ["C", 0.8333, 0.0, 0.126], ["C", 0.6667, 0.1667, 0.126], ["C", 0.8333, 0.5, 0.126], ["C", 0.0, 0.8333, 0.126], ["C", 0.0, 0.3333, 0.126], ["Si", 0.1667, 0.6667, 0.168], ["Si", 0.3333, 0.0, 0.168], ["Si", 0.1667, 0.1667, 0.168], ["Si", 0.3333, 0.5, 0.168], ["Si", 0.5, 0.8333, 0.168], ["Si", 0.5, 0.3333, 0.168], ["Si", 0.6667, 0.6667, 0.168], ["Si", 0.8333, 0.0, 0.168], ["Si", 0.6667, 0.1667, 0.168], ["Si", 0.8333, 0.5, 0.168], ["Si", 0.0, 0.8333, 0.168], ["Si", 0.0, 0.3333, 0.168], ["C", 1.0, 0.5, 0.1819], ["C", 0.1667, 0.8333, 0.1819], ["C", 0.0, 0.0, 0.1819], ["C", 0.1667, 0.3333, 0.1819], ["C", 0.3333, 0.6667, 0.1819], ["C", 0.3333, 0.1667, 0.1819], ["C", 0.5, 0.5, 0.1819], ["C", 0.6667, 0.8333, 0.1819], ["C", 0.5, 1.0, 0.1819], ["C", 0.6667, 0.3333, 0.1819], ["C", 0.8333, 0.6667, 0.1819], ["C", 0.8333, 0.1667, 0.1819], ["Si", 1.0, 0.5, 0.224], ["Si", 0.1667, 0.8333, 0.224], ["Si", 0.0, 0.0, 0.224], ["Si", 0.1667, 0.3333, 0.224], ["Si", 0.3333, 0.6667, 0.224], ["Si", 0.3333, 0.1667, 0.224], ["Si", 0.5, 0.5, 0.224], ["Si", 0.6667, 0.8333, 0.224], ["Si", 0.5, 1.0, 0.224], ["Si", 0.6667, 0.3333, 0.224], ["Si", 0.8333, 0.6667, 0.224], ["Si", 0.8333, 0.1667, 0.224], ["C", 0.1667, 0.6667, 0.238], ["C", 0.3333, 0.0, 0.238], ["C", 0.1667, 0.1667, 0.238], ["C", 0.3333, 0.5, 0.238], ["C", 0.5, 0.8333, 0.238], ["C", 0.5, 0.3333, 0.238], ["C", 0.6667, 0.6667, 0.238], ["C", 0.8333, 0.0, 0.238], ["C", 0.6667, 0.1667, 0.238], ["C", 0.8333, 0.5, 0.238], ["C", 0.0, 0.8333, 0.238], ["C", 0.0, 0.3333, 0.238], ["H", 0.1667, 0.6667, 0.2618], ["H", 0.3333, 0.0, 0.2618], ["H", 0.1667, 0.1667, 0.2618], ["H", 0.3333, 0.5, 0.2618], ["H", 0.5, 0.8333, 0.2618], ["H", 0.5, 0.3333, 0.2618], ["H", 0.6667, 0.6667, 0.2618], ["H", 0.8333, 0.0, 0.2618], ["H", 0.6667, 0.1667, 0.2618], ["H", 0.8333, 0.5, 0.2618], ["H", 0.0, 0.8333, 0.2618], ["H", 0.0, 0.3333, 0.2618], ["O", 0.3067, 0.7999, 0.8114], ["O", 0.5994, 0.3819, 0.7903], ["Ta", 0.4811, 0.8532, 0.6757], ["Ta", 0.406, 0.3574, 0.6807], ["O", 0.6022, 0.5017, 0.6942], ["Ta", 0.3268, 0.2679, 0.8798], ["O", 0.1828, 0.3483, 0.9634], ["O", 0.6704, 0.1876, 0.9187], ["O", 0.2694, 0.2378, 0.7773], ["O", 0.5301, 0.0687, 0.8173], ["O", 0.8174, 0.6002, 0.75], ["O", 0.1133, 0.285, 0.7412], ["O", 0.1854, 0.2119, 0.8464], ["O", 0.8381, 0.1646, 0.6448], ["Zr", 0.9098, 0.7974, 0.7338], ["O", 0.0039, 0.5026, 0.9645], ["O", 0.6416, 0.8183, 0.6456], ["O", 0.4959, 0.5088, 0.6464], ["O", 0.8271, 0.8225, 0.6954], ["O", 0.3839, 0.1329, 0.862], ["O", 0.5385, 0.9038, 0.7608], ["Ta", 0.7016, 0.0346, 0.9364], ["O", 0.5391, 0.9165, 0.9117], ["Ta", 0.5359, 0.7117, 0.7518], ["Ta", 0.9932, 0.9709, 0.9163], ["O", 0.1678, 0.1079, 0.903], ["O", 0.9257, 0.2404, 0.6963], ["O", 0.4563, 0.4141, 0.8493], ["Ta", 0.3332, 0.9771, 0.8358], ["O", 0.0046, 0.1912, 0.7967], ["Ta", 0.9034, 0.4222, 0.8612], ["O", 0.3592, 0.1648, 0.9634], ["O", 0.6147, 0.0231, 0.6954], ["O", 0.8289, 0.1742, 0.9655], ["O", 0.6745, 0.3164, 0.6476], ["Ta", 0.2087, 0.1772, 0.7379], ["Ta", 0.167, 0.4754, 0.7259], ["O", 0.0035, 0.5459, 0.6451], ["O", 0.6694, 0.8719, 0.9626], ["O", 0.6282, 0.8244, 0.8613], ["O", 0.3446, 0.2146, 0.6483], ["O", 0.353, 0.6072, 0.855], ["Ta", 0.1274, 0.7336, 0.8795], ["Ta", 0.1344, 0.1265, 0.8097], ["O", 0.2968, 0.4272, 0.6963], ["O", 0.3255, 0.6339, 0.7413], ["Ta", 0.5332, 0.215, 0.9394], ["O", 0.0126, 0.7319, 0.7021], ["Ta", 0.6407, 0.0302, 0.7908], ["O", 0.9024, 0.9028, 0.8751], ["O", 0.5058, 0.992, 0.6442], ["O", 0.9684, 0.9394, 0.8148], ["Ta", 0.3184, 0.6353, 0.8161], ["Ta", 0.3466, 0.4968, 0.9406], ["Ta", 0.9708, 0.3429, 0.7856], ["O", 0.8654, 0.6617, 0.9619], ["Zr", 0.7336, 0.2284, 0.6832], ["O", 0.7361, 0.9607, 0.8138], ["Ta", 0.1199, 0.7001, 0.6752], ["O", 0.8979, 0.3995, 0.8164], ["O", 0.3402, 0.8419, 0.8698], ["O", 0.2789, 0.3849, 0.9045], ["O", 0.3107, 0.8227, 0.693], ["O", 0.7039, 0.3838, 0.8538], ["O", 0.4866, 0.4853, 0.9636], ["O", 0.5218, 0.0363, 0.9632], ["O", 0.0884, 0.9832, 0.7479], ["O", 0.1296, 0.1387, 0.6956], ["O", 0.332, 0.6427, 0.9636], ["Ta", 0.803, 0.8564, 0.8399], ["O", 0.8532, 0.0346, 0.9157], ["O", 0.7393, 0.8147, 0.7511], ["O", 0.0028, 0.9874, 0.9598], ["O", 0.148, 0.3255, 0.6451], ["O", 0.4765, 0.6427, 0.9131], ["O", 0.3985, 0.2528, 0.7181], ["O", 0.1961, 0.6926, 0.9162], ["O", 0.737, 0.6591, 0.8292], ["O", 0.1157, 0.5328, 0.6922], ["O", 0.7745, 0.1993, 0.7717], ["O", 0.2505, 0.0316, 0.8061], ["Ta", 0.6206, 0.4554, 0.8285], ["Zr", 0.6332, 0.4259, 0.7443], ["O", 0.8007, 0.6712, 0.6448], ["O", 0.6941, 0.3198, 0.7164], ["O", 0.9159, 0.273, 0.8714], ["O", 0.159, 0.8102, 0.9646], ["Ta", 0.4677, 0.7647, 0.8846], ["Ta", 0.0244, 0.6555, 0.9399], ["Ta", 0.0138, 0.1737, 0.6694], ["O", 0.0158, 0.4622, 0.7509], ["O", 0.5405, 0.732, 0.6987], ["O", 0.4775, 0.2975, 0.9091], ["O", 0.9792, 0.0107, 0.6447], ["Ta", 0.6754, 0.6885, 0.6736], ["O", 0.1338, 0.8727, 0.8535], ["O", 0.1732, 0.4724, 0.798], ["O", 0.3373, 0.6954, 0.6459], ["O", 0.1594, 0.8412, 0.6445], ["O", 0.9369, 0.5514, 0.8966], ["O", 0.6652, 0.3518, 0.9656], ["O", 0.4852, 0.673, 0.7942], ["O", 0.5164, 0.53, 0.7469], ["O", 0.0276, 0.8091, 0.9115], ["O", 0.0944, 0.5892, 0.8509]]}, "structure_after_r2scan": {"lattice_angstrom": [[9.228, 5.328, 0.0], [-9.228, 5.328, 0.0], [0.0, 0.0, 44.969]], "sites_fractional": [["Si", 0.9992, 0.5104, 0.61], ["Si", 0.1655, 0.8376, 0.6085], ["Si", 0.9945, 0.9992, 0.6083], ["Si", 0.1626, 0.3336, 0.6082], ["Si", 0.3315, 0.6727, 0.6096], ["Si", 0.3337, 0.1725, 0.6109], ["Si", 0.4961, 0.5, 0.6092], ["Si", 0.6605, 0.8312, 0.6084], ["Si", 0.5008, 0.0007, 0.609], ["Si", 0.6674, 0.331, 0.6115], ["Si", 0.8265, 0.6654, 0.6089], ["Si", 0.8314, 0.1656, 0.6084], ["C", 0.1665, 0.671, 0.5948], ["C", 0.3341, 0.0055, 0.5966], ["C", 0.1652, 0.1669, 0.5955], ["C", 0.3302, 0.5019, 0.5963], ["C", 0.498, 0.8343, 0.5945], ["C", 0.5009, 0.3351, 0.5966], ["C", 0.6614, 0.666, 0.5948], ["C", 0.8285, 0.9981, 0.5948], ["C", 0.6662, 0.1671, 0.5953], ["C", 0.8291, 0.4999, 0.5959], ["C", 0.9959, 0.833, 0.5956], ["C", 0.9975, 0.3378, 0.5961], ["Si", 0.1667, 0.6672, 0.5533], ["Si", 0.3338, 0.0015, 0.5539], ["Si", 0.1669, 0.1664, 0.5535], ["Si", 0.3328, 0.5006, 0.5537], ["Si", 0.4997, 0.8335, 0.5531], ["Si", 0.5006, 0.3335, 0.554], ["Si", 0.6655, 0.6662, 0.5532], ["Si", 0.8319, 0.9992, 0.5531], ["Si", 0.6667, 0.1669, 0.5535], ["Si", 0.8322, 0.4995, 0.5538], ["Si", 0.999, 0.8329, 0.5535], ["Si", 0.9994, 0.3346, 0.5537], ["C", 0.1667, 0.5, 0.5395], ["C", 0.3333, 0.8333, 0.5395], ["C", 0.1667, 1.0, 0.5395], ["C", 0.3333, 0.3333, 0.5395], ["C", 0.5, 0.6667, 0.5395], ["C", 0.5, 0.1667, 0.5395], ["C", 0.6667, 0.5, 0.5395], ["C", 0.8333, 0.8333, 0.5395], ["C", 0.6667, 1.0, 0.5395], ["C", 0.8333, 0.3333, 0.5395], ["C", 0.0, 0.6667, 0.5395], ["C", 0.0, 0.1667, 0.5395], ["Si", 0.1667, 0.5, 0.4974], ["Si", 0.3333, 0.8333, 0.4974], ["Si", 0.1667, 1.0, 0.4974], ["Si", 0.3333, 0.3333, 0.4974], ["Si", 0.5, 0.6667, 0.4974], ["Si", 0.5, 0.1667, 0.4974], ["Si", 0.6667, 0.5, 0.4974], ["Si", 0.8333, 0.8333, 0.4974], ["Si", 0.6667, 1.0, 0.4974], ["Si", 0.8333, 0.3333, 0.4974], ["Si", 0.0, 0.6667, 0.4974], ["Si", 0.0, 0.1667, 0.4974], ["C", 0.1667, 0.6667, 0.4834], ["C", 0.3333, 0.0, 0.4834], ["C", 0.1667, 0.1667, 0.4834], ["C", 0.3333, 0.5, 0.4834], ["C", 0.5, 0.8333, 0.4834], ["C", 0.5, 0.3333, 0.4834], ["C", 0.6667, 0.6667, 0.4834], ["C", 0.8333, 0.0, 0.4834], ["C", 0.6667, 0.1667, 0.4834], ["C", 0.8333, 0.5, 0.4834], ["C", 0.0, 0.8333, 0.4834], ["C", 0.0, 0.3333, 0.4834], ["Si", 0.1667, 0.6667, 0.4414], ["Si", 0.3333, 0.0, 0.4414], ["Si", 0.1667, 0.1667, 0.4414], ["Si", 0.3333, 0.5, 0.4414], ["Si", 0.5, 0.8333, 0.4414], ["Si", 0.5, 0.3333, 0.4414], ["Si", 0.6667, 0.6667, 0.4414], ["Si", 0.8333, 0.0, 0.4414], ["Si", 0.6667, 0.1667, 0.4414], ["Si", 0.8333, 0.5, 0.4414], ["Si", 0.0, 0.8333, 0.4414], ["Si", 0.0, 0.3333, 0.4414], ["C", 1.0, 0.5, 0.4276], ["C", 0.1667, 0.8333, 0.4276], ["C", 0.0, 0.0, 0.4276], ["C", 0.1667, 0.3333, 0.4276], ["C", 0.3333, 0.6667, 0.4276], ["C", 0.3333, 0.1667, 0.4276], ["C", 0.5, 0.5, 0.4276], ["C", 0.6667, 0.8333, 0.4276], ["C", 0.5, 1.0, 0.4276], ["C", 0.6667, 0.3333, 0.4276], ["C", 0.8333, 0.6667, 0.4276], ["C", 0.8333, 0.1667, 0.4276], ["Si", 1.0, 0.5, 0.3854], ["Si", 0.1667, 0.8333, 0.3854], ["Si", 0.0, 0.0, 0.3854], ["Si", 0.1667, 0.3333, 0.3854], ["Si", 0.3333, 0.6667, 0.3854], ["Si", 0.3333, 0.1667, 0.3854], ["Si", 0.5, 0.5, 0.3854], ["Si", 0.6667, 0.8333, 0.3854], ["Si", 0.5, 1.0, 0.3854], ["Si", 0.6667, 0.3333, 0.3854], ["Si", 0.8333, 0.6667, 0.3854], ["Si", 0.8333, 0.1667, 0.3854], ["C", 0.1667, 0.6667, 0.3714], ["C", 0.3333, 0.0, 0.3714], ["C", 0.1667, 0.1667, 0.3714], ["C", 0.3333, 0.5, 0.3714], ["C", 0.5, 0.8333, 0.3714], ["C", 0.5, 0.3333, 0.3714], ["C", 0.6667, 0.6667, 0.3714], ["C", 0.8333, 0.0, 0.3714], ["C", 0.6667, 0.1667, 0.3714], ["C", 0.8333, 0.5, 0.3714], ["C", 0.0, 0.8333, 0.3714], ["C", 0.0, 0.3333, 0.3714], ["H", 0.1667, 0.6667, 0.3476], ["H", 0.3333, 0.0, 0.3476], ["H", 0.1667, 0.1667, 0.3476], ["H", 0.3333, 0.5, 0.3476], ["H", 0.5, 0.8333, 0.3476], ["H", 0.5, 0.3333, 0.3476], ["H", 0.6667, 0.6667, 0.3476], ["H", 0.8333, 0.0, 0.3476], ["H", 0.6667, 0.1667, 0.3476], ["H", 0.8333, 0.5, 0.3476], ["H", 0.0, 0.8333, 0.3476], ["H", 0.0, 0.3333, 0.3476], ["Si", 0.0005, 0.4955, 0.0017], ["Si", 0.1712, 0.8318, 0.0026], ["Si", 0.0012, 0.9944, 0.9969], ["Si", 0.168, 0.331, 0.9998], ["Si", 0.3339, 0.6607, 0.9998], ["Si", 0.3372, 0.1639, 0.9996], ["Si", 0.4998, 0.4958, 0.0007], ["Si", 0.668, 0.8366, 0.9986], ["Si", 0.5032, 0.002, 0.0], ["Si", 0.6694, 0.3351, 0.0021], ["Si", 0.8396, 0.6646, 0.9991], ["Si", 0.8352, 0.1657, 0.0008], ["C", 0.1689, 0.6633, 0.0147], ["C", 0.3363, 0.999, 0.0144], ["C", 0.1675, 0.1626, 0.0119], ["C", 0.3347, 0.4968, 0.0148], ["C", 0.4996, 0.8321, 0.013], ["C", 0.5008, 0.3318, 0.0147], ["C", 0.6697, 0.6668, 0.0114], ["C", 0.8371, 0.9982, 0.0132], ["C", 0.6688, 0.1672, 0.0147], ["C", 0.8354, 0.4992, 0.0149], ["C", 0.0026, 0.8325, 0.0138], ["C", 0.0023, 0.3309, 0.0142], ["Si", 0.1674, 0.6659, 0.0563], ["Si", 0.3341, 0.0, 0.0562], ["Si", 0.1663, 0.1654, 0.0551], ["Si", 0.3334, 0.4993, 0.0562], ["Si", 0.4996, 0.8331, 0.0555], ["Si", 0.4995, 0.3329, 0.0563], ["Si", 0.6674, 0.667, 0.0551], ["Si", 0.8344, 0.9994, 0.0554], ["Si", 0.6668, 0.1666, 0.0563], ["Si", 0.8336, 0.5, 0.0564], ["Si", 0.9999, 0.8336, 0.0558], ["Si", 0.0005, 0.3328, 0.0561], ["C", 0.1667, 0.5, 0.0699], ["C", 0.3333, 0.8333, 0.0699], ["C", 0.1667, 1.0, 0.0699], ["C", 0.3333, 0.3333, 0.0699], ["C", 0.5, 0.6667, 0.0699], ["C", 0.5, 0.1667, 0.0699], ["C", 0.6667, 0.5, 0.0699], ["C", 0.8333, 0.8333, 0.0699], ["C", 0.6667, 1.0, 0.0699], ["C", 0.8333, 0.3333, 0.0699], ["C", 0.0, 0.6667, 0.0699], ["C", 0.0, 0.1667, 0.0699], ["Si", 0.1667, 0.5, 0.112], ["Si", 0.3333, 0.8333, 0.112], ["Si", 0.1667, 1.0, 0.112], ["Si", 0.3333, 0.3333, 0.112], ["Si", 0.5, 0.6667, 0.112], ["Si", 0.5, 0.1667, 0.112], ["Si", 0.6667, 0.5, 0.112], ["Si", 0.8333, 0.8333, 0.112], ["Si", 0.6667, 1.0, 0.112], ["Si", 0.8333, 0.3333, 0.112], ["Si", 0.0, 0.6667, 0.112], ["Si", 0.0, 0.1667, 0.112], ["C", 0.1667, 0.6667, 0.126], ["C", 0.3333, 0.0, 0.126], ["C", 0.1667, 0.1667, 0.126], ["C", 0.3333, 0.5, 0.126], ["C", 0.5, 0.8333, 0.126], ["C", 0.5, 0.3333, 0.126], ["C", 0.6667, 0.6667, 0.126], ["C", 0.8333, 0.0, 0.126], ["C", 0.6667, 0.1667, 0.126], ["C", 0.8333, 0.5, 0.126], ["C", 0.0, 0.8333, 0.126], ["C", 0.0, 0.3333, 0.126], ["Si", 0.1667, 0.6667, 0.168], ["Si", 0.3333, 0.0, 0.168], ["Si", 0.1667, 0.1667, 0.168], ["Si", 0.3333, 0.5, 0.168], ["Si", 0.5, 0.8333, 0.168], ["Si", 0.5, 0.3333, 0.168], ["Si", 0.6667, 0.6667, 0.168], ["Si", 0.8333, 0.0, 0.168], ["Si", 0.6667, 0.1667, 0.168], ["Si", 0.8333, 0.5, 0.168], ["Si", 0.0, 0.8333, 0.168], ["Si", 0.0, 0.3333, 0.168], ["C", 1.0, 0.5, 0.1819], ["C", 0.1667, 0.8333, 0.1819], ["C", 0.0, 0.0, 0.1819], ["C", 0.1667, 0.3333, 0.1819], ["C", 0.3333, 0.6667, 0.1819], ["C", 0.3333, 0.1667, 0.1819], ["C", 0.5, 0.5, 0.1819], ["C", 0.6667, 0.8333, 0.1819], ["C", 0.5, 1.0, 0.1819], ["C", 0.6667, 0.3333, 0.1819], ["C", 0.8333, 0.6667, 0.1819], ["C", 0.8333, 0.1667, 0.1819], ["Si", 1.0, 0.5, 0.224], ["Si", 0.1667, 0.8333, 0.224], ["Si", 0.0, 0.0, 0.224], ["Si", 0.1667, 0.3333, 0.224], ["Si", 0.3333, 0.6667, 0.224], ["Si", 0.3333, 0.1667, 0.224], ["Si", 0.5, 0.5, 0.224], ["Si", 0.6667, 0.8333, 0.224], ["Si", 0.5, 1.0, 0.224], ["Si", 0.6667, 0.3333, 0.224], ["Si", 0.8333, 0.6667, 0.224], ["Si", 0.8333, 0.1667, 0.224], ["C", 0.1667, 0.6667, 0.238], ["C", 0.3333, 0.0, 0.238], ["C", 0.1667, 0.1667, 0.238], ["C", 0.3333, 0.5, 0.238], ["C", 0.5, 0.8333, 0.238], ["C", 0.5, 0.3333, 0.238], ["C", 0.6667, 0.6667, 0.238], ["C", 0.8333, 0.0, 0.238], ["C", 0.6667, 0.1667, 0.238], ["C", 0.8333, 0.5, 0.238], ["C", 0.0, 0.8333, 0.238], ["C", 0.0, 0.3333, 0.238], ["H", 0.1667, 0.6667, 0.2618], ["H", 0.3333, 0.0, 0.2618], ["H", 0.1667, 0.1667, 0.2618], ["H", 0.3333, 0.5, 0.2618], ["H", 0.5, 0.8333, 0.2618], ["H", 0.5, 0.3333, 0.2618], ["H", 0.6667, 0.6667, 0.2618], ["H", 0.8333, 0.0, 0.2618], ["H", 0.6667, 0.1667, 0.2618], ["H", 0.8333, 0.5, 0.2618], ["H", 0.0, 0.8333, 0.2618], ["H", 0.0, 0.3333, 0.2618], ["O", 0.297, 0.7645, 0.8113], ["O", 0.5965, 0.3612, 0.788], ["Ta", 0.4848, 0.8472, 0.6756], ["Ta", 0.4081, 0.3408, 0.6798], ["O", 0.5997, 0.4872, 0.6939], ["Ta", 0.3212, 0.2404, 0.8796], ["O", 0.1781, 0.3412, 0.9634], ["O", 0.6728, 0.1766, 0.9193], ["O", 0.2683, 0.2165, 0.7761], ["O", 0.5285, 0.0263, 0.8194], ["O", 0.8161, 0.5854, 0.7484], ["O", 0.0977, 0.2635, 0.7437], ["O", 0.1806, 0.1802, 0.8454], ["O", 0.8408, 0.1592, 0.6451], ["Zr", 0.9058, 0.7851, 0.7339], ["O", 0.0009, 0.501, 0.9653], ["O", 0.6407, 0.8112, 0.6457], ["O", 0.4916, 0.4999, 0.6465], ["O", 0.8187, 0.8053, 0.6959], ["O", 0.3667, 0.0905, 0.8642], ["O", 0.523, 0.87, 0.7608], ["Ta", 0.7005, 0.0214, 0.9359], ["O", 0.5372, 0.902, 0.9114], ["Ta", 0.5193, 0.6789, 0.752], ["Ta", 0.9858, 0.948, 0.916], ["O", 0.1624, 0.0842, 0.9038], ["O", 0.9396, 0.2582, 0.6952], ["O", 0.4513, 0.3758, 0.8487], ["Ta", 0.3305, 0.9439, 0.8365], ["O", 0.9979, 0.1496, 0.7954], ["Ta", 0.8971, 0.379, 0.8531], ["O", 0.3617, 0.1611, 0.9638], ["O", 0.6307, 0.0119, 0.695], ["O", 0.8283, 0.1626, 0.965], ["O", 0.6714, 0.3134, 0.6476], ["Ta", 0.1996, 0.159, 0.7369], ["Ta", 0.1507, 0.4491, 0.7225], ["O", 0.0036, 0.5467, 0.6453], ["O", 0.6664, 0.8614, 0.9628], ["O", 0.6451, 0.8218, 0.8622], ["O", 0.3419, 0.201, 0.648], ["O", 0.3747, 0.5896, 0.8542], ["Ta", 0.1066, 0.6802, 0.8762], ["Ta", 0.1354, 0.096, 0.8082], ["O", 0.2746, 0.381, 0.6967], ["O", 0.3114, 0.5972, 0.7399], ["Ta", 0.5337, 0.2025, 0.9398], ["O", 0.0179, 0.728, 0.7024], ["Ta", 0.635, 0.9929, 0.7903], ["O", 0.9073, 0.8818, 0.8748], ["O", 0.5138, 0.9951, 0.6451], ["O", 0.9718, 0.9065, 0.8145], ["Ta", 0.3015, 0.5972, 0.8172], ["Ta", 0.3406, 0.4851, 0.9403], ["Ta", 0.9738, 0.3026, 0.78], ["O", 0.8694, 0.663, 0.9632], ["Zr", 0.7318, 0.2173, 0.6812], ["O", 0.7317, 0.9171, 0.8108], ["Ta", 0.1268, 0.7025, 0.6747], ["O", 0.8991, 0.3657, 0.8104], ["O", 0.3324, 0.8055, 0.8702], ["O", 0.2821, 0.3636, 0.9046], ["O", 0.3186, 0.8266, 0.6933], ["O", 0.6941, 0.3361, 0.8476], ["O", 0.4827, 0.4805, 0.9636], ["O", 0.5192, 0.0265, 0.9633], ["O", 0.0832, 0.9692, 0.7505], ["O", 0.0868, 0.0986, 0.6987], ["O", 0.3297, 0.6355, 0.9635], ["Ta", 0.8067, 0.8287, 0.8393], ["O", 0.8485, 0.0139, 0.9152], ["O", 0.7237, 0.7834, 0.7508], ["O", 0.001, 0.976, 0.9599], ["O", 0.1522, 0.3174, 0.645], ["O", 0.4716, 0.6288, 0.9128], ["O", 0.3845, 0.2221, 0.7152], ["O", 0.1633, 0.6476, 0.9154], ["O", 0.7343, 0.6291, 0.8313], ["O", 0.1361, 0.5397, 0.6896], ["O", 0.7695, 0.1588, 0.7703], ["O", 0.2608, 0.0111, 0.8065], ["Ta", 0.6153, 0.4255, 0.8268], ["Zr", 0.6331, 0.4104, 0.743], ["O", 0.7993, 0.6641, 0.6449], ["O", 0.6854, 0.2985, 0.7149], ["O", 0.9, 0.2309, 0.868], ["O", 0.1762, 0.8212, 0.9658], ["Ta", 0.4768, 0.7525, 0.8831], ["Ta", 0.0389, 0.6692, 0.9436], ["Ta", 0.014, 0.1687, 0.6691], ["O", 0.0057, 0.4386, 0.7483], ["O", 0.5301, 0.7129, 0.6975], ["O", 0.4752, 0.2751, 0.9081], ["O", 0.9824, 0.0086, 0.6444], ["Ta", 0.6702, 0.6757, 0.6731], ["O", 0.1235, 0.8242, 0.8508], ["O", 0.1656, 0.4326, 0.7972], ["O", 0.3374, 0.6966, 0.6456], ["O", 0.1635, 0.8436, 0.6446], ["O", 0.9131, 0.5261, 0.8821], ["O", 0.6648, 0.3453, 0.9653], ["O", 0.468, 0.6368, 0.7935], ["O", 0.5035, 0.4988, 0.7457], ["O", 0.0129, 0.7785, 0.9116], ["O", 0.1085, 0.5426, 0.8486]]}, "definitions": "The barrier for holes is the channel's valence edge less the insulator's, and that for electrons is the insulator's conduction edge less the channel's. By our own rule, the glass's valence edge passes over one filled level for every 20 anions, which in oxides usually puts it 0.2 to 0.7 eV under the highest, and with nitrogen can put it further. Its conduction edge passes over up to as many empty levels that are spread over fewer than ten atoms.", "notes_on_the_results": {"known_limit": "Against 12 measured cases on GaN and SiC, ten of this method's conduction edges were within about 0.8 eV, as often high as low. MgO's was about 3 eV too low, and that of an oxide of Al and Ti 1.5 eV too high. So a change in the barrier for electrons between insulators was no better than predicting none. "}, "run_times": ["r²SCAN and HSE06 on the channel's crystal (8 atoms): 8 s on 16 vCPUs (Intel Xeon).", "melt, quench and vibrations of the glass with PET-MAD, 6 runs (100 atoms): 765 to 1,054 s each on 4 vCPUs (Intel Xeon).", "r²SCAN relaxation of the glass in the DFT code, 6 runs (100 atoms): 142 to 385 s each on 16 vCPUs (AMD EPYC, Intel Xeon).", "levels of the glass in the DFT code, once with HSE06 and twice with dielectric-dependent PBE0, 6 runs (100 atoms): 244 to 753 s each on 16 vCPUs (AMD EPYC, Intel Xeon).", "melt and quench of the insulator on the channel with PET-MAD, 10 runs (273 atoms): 821 to 1,779 s each on 16 vCPUs (AMD EPYC, Intel Xeon).", "r²SCAN relaxation of the stack in the DFT code, 10 runs (369 atoms): 221 to 533 s each on 16 vCPUs (AMD EPYC, Intel Xeon)."]}